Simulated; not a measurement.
{"formula": "Ca5Zn4Ge", "space_group": "P4/mmm", "property": "Bader charges", "method": {"name": "r²SCAN, with Bader's analysis of the density", "program": "our DFT code", "known_error": "In our tests on over 100 crystals, our DFT code's and VASP's mean charges of an element differed by 0.01 e in the median, and by about 0.3 e at most, in perchlorates, where our DFT code's match a calculation with all the electrons."}, "notes": ["Sites are numbered by element in the order of the structure's list, and are given only where an element's atoms differ by 0.05 e or more.", "A Bader charge is not an oxidation state: in a salt it's usually smaller, and in an alloy it also counts how the atoms share the space.", "Our own script averages the atoms' charges, and gives any maximum of the density on a bond between two like atoms of a non-metal or metalloid to those atoms.", "Electrons between the atoms, as in an electride, count as an atom's unless the density has a maximum there."], "structure": {"cell": {"a": 3.646, "c": 18.217}, "sites": [["Ca", "1a", 0, 0, 0], ["Ca", "2g", 0, 0, 0.2014], ["Ca", "2g", 0, 0, 0.4029], ["Zn", "2h", 0.5, 0.5, 0.0987], ["Zn", "2h", 0.5, 0.5, 0.3002], ["Ge", "1d", 0.5, 0.5, 0.5]], "relaxed_in": "r²SCAN", "starting_structure": "a calculated one from the Alexandria database"}, "values": {"mean_charges_e": {"Ca": 1.3, "Zn": -1.24, "Ge": -1.53}, "charges_of_unlike_sites_e": {"Zn1": -1.29, "Zn2": -1.2}, "mean_basin_volumes_Å3": {"Ca": 15.2, "Zn": 32.9, "Ge": 34.9}}, "ground_state": {"method": "r²SCAN", "program": "our DFT code", "energy_above_hull_meV_per_atom": 109, "magnetic_order": "none"}, "run_times": {"this_property": ["Our DFT code, r²SCAN single point with Bader charges (10 atoms, 392 k-points): 34 s on 4 vCPUs (Intel Xeon)."]}}